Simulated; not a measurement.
{"material": "amorphous Al₅₁Zr₂₉Hf₂₀ oxide", "family": "amorphous high-κ oxides", "design": {"base": "Al", "second": "Hf", "second_percent": 20, "third": "Zr", "third_percent": 29, "fourth": null, "fourth_percent": 0, "nitrogen": 0}, "nominal_atomic_percent": {"Al": 18.58, "Hf": 7.29, "O": 63.57, "Zr": 10.56}, "method": "One cell of this glass, which learned potentials quenched from the melt and DFT then relaxed. One cell's values scatter about the glass's. Springs kept the hot anions from pairing. So fast a quench leaves more disorder than a real glass has, and the composition may really crystallise or unmix. VASP then calculated the cells in r²SCAN+rVV10 at one k-point, without spin. A cell counts as relaxed if no force is over 0.15 eV/Å. A learned potential proposes how the ions follow a strain or a field, and directions in which it slides are pinned. That can leave one cell's modulus a fifth too high. The moduli are Voigt's averages, an upper bound. Neighbours are counted within 1.32 times the cation's usual distance to its three nearest anions, and their means are over the cations. The mean bond length averages each kind of bond's median. The formation energy is from the elements' crystals and molecules, whose runs had their own cutoff and k-meshes, with no correction. The electrons' responses are plain r²SCAN's. The spectrum is of independent electrons on a finer mesh, with the empty bands raised by HSE06's shift. Tauc's line is fitted where α is 30,000 to 200,000 per cm, and no gap is given where it ends well below the cells' lowest transitions. The index is at 633 nm, from ε∞ in a finite field, with that spectrum's dispersion.", "check_against_measurements": {"summary": "Against measurements on dense films and bulk glasses of oxides and oxynitrides, this method's mean error, and its root-mean-square error in a change, were: density 1% low and 5% (45 cases); Young's modulus 18% low and 21% (29 cases); index 1% high and 3% (34 cases); dielectric constant κ 3% low and 37% (76 cases); Tauc gap 13% low and 23% (31 cases, and 1 with no value). Over amorphous materials of all sorts, they were 1% high and 2% for 50 bond lengths, and 1% high and 13% for 53 coordination numbers. No formation energy or thermal conductivity was compared.", "properties": {"density": {"bar": "met", "least_change_taken_as_resolved": "12%"}, "Young's modulus": {"bar": "missed, with an error in a change of 21% (23% among films), against a bar of 11% and 64% for predicting no change", "least_change_taken_as_resolved": "26%"}, "refractive index": {"bar": "missed, with an error in a change of 4.1% among films, against a bar of 3.5% and 19% for predicting no change", "least_change_taken_as_resolved": "7%"}, "dielectric constant κ": {"bar": "missed, with an error in a change of 37% (45% among films), against a bar of 15% and 90% for predicting no change", "least_change_taken_as_resolved": "57%"}, "Tauc gap": {"bar": "missed, with an error in a change of 23%, against a bar of 9% and 39% for predicting no change", "least_change_taken_as_resolved": "26%"}, "mean bond length": {"bar": "missed, with an error in a change of 2.7% among films, against a bar of 2% and 22% for predicting no change", "least_change_taken_as_resolved": "4%"}, "mean coordination number": {"bar": "missed, with an error in a change of 13% (15% among films), against a bar of 10% and 69% for predicting no change", "least_change_taken_as_resolved": "17%"}}}, "atoms_in_the_cell": {"Al": 18, "Hf": 7, "O": 61, "Zr": 10}, "density_g_per_cm3": 5.267, "youngs_modulus_gpa": 143.802, "mean_coordination": 5.2, "mean_bond_length_angstrom": 1.984, "formation_energy_ev_per_atom": -3.422, "static_dielectric_constant": 14.097, "refractive_index": 1.927, "tauc_gap_ev": 5.438, "bulk_modulus_gpa": 120.187, "shear_modulus_gpa": 55.284, "electronic_dielectric_constant": 3.617, "hse06_gap_between_levels_at_gamma_ev": 5.061, "failures": [], "structure_from_the_learned_potential": {"cubic_cell_side_angstrom": 10.467, "positions_angstrom": {"Al": [[6.279, 2.677, 6.296], [6.279, 6.711, 5.036], [4.478, 6.703, 0.978], [0.596, 3.847, 6.146], [2.51, 5.807, 9.949], [0.727, 8.045, 10.428], [1.666, 6.73, 2.521], [9.092, 7.057, 2.296], [8.671, 4.992, 0.508], [2.678, 4.273, 3.934], [3.955, 5.572, 6.234], [5.305, 4.43, 3.298], [10.105, 2.835, 9.098], [7.946, 9.024, 4.558], [1.485, 7.172, 7.435], [7.305, 7.774, 10.457], [5.901, 8.489, 2.494], [6.254, 10.304, 6.779]], "Hf": [[6.976, 5.694, 8.127], [3.646, 3.193, 1.013], [3.461, 8.757, 5.008], [8.302, 3.777, 3.763], [3.73, 10.136, 0.517], [6.686, 2.661, 9.201], [2.041, 1.252, 5.185]], "O": [[9.406, 10.016, 4.68], [4.792, 2.82, 9.745], [6.399, 3.888, 7.523], [3.801, 0.193, 4.413], [3.118, 7.138, 6.451], [1.227, 6.735, 9.243], [4.816, 9.61, 9.444], [2.53, 1.142, 7.169], [6.952, 10.419, 5.151], [6.168, 10.319, 2.557], [4.223, 1.295, 1.599], [0.871, 3.245, 7.908], [2.552, 4.097, 9.953], [7.82, 10.018, 7.552], [0.034, 1.309, 10.043], [3.628, 4.366, 7.383], [4.292, 8.541, 1.627], [2.104, 3.337, 5.262], [2.468, 8.711, 8.147], [6.199, 7.198, 1.228], [1.467, 5.294, 3.363], [7.732, 7.562, 5.49], [0.121, 7.972, 6.728], [4.094, 5.257, 4.513], [4.907, 9.207, 6.579], [1.936, 9.346, 0.241], [7.614, 1.431, 0.092], [4.735, 4.985, 1.643], [8.684, 5.772, 7.417], [2.263, 8.087, 3.484], [4.986, 2.48, 5.226], [6.017, 1.417, 7.538], [8.733, 5.236, 2.306], [9.026, 2.228, 2.57], [6.541, 7.515, 8.907], [6.702, 5.216, 4.182], [6.459, 3.001, 2.925], [8.627, 2.185, 8.278], [1.784, 3.008, 1.699], [5.294, 7.885, 4.098], [10.237, 9.103, 9.445], [3.872, 3.21, 3.12], [9.903, 7.455, 3.895], [7.807, 2.54, 5.425], [1.3, 0.812, 3.236], [4.121, 6.532, 9.614], [9.684, 4.479, 5.06], [0.984, 5.588, 6.577], [7.284, 4.568, 9.884], [1.643, 9.696, 5.306], [10.301, 0.351, 7.607], [8.713, 6.794, 0.386], [2.717, 1.203, 9.791], [2.655, 6.458, 1.113], [9.867, 10.238, 1.91], [0.119, 1.999, 5.58], [7.787, 8.433, 2.832], [0.31, 7.558, 1.638], [7.771, 9.435, 0.205], [5.556, 6.324, 6.637], [9.857, 3.835, 0.031]], "Zr": [[0.316, 1.797, 1.63], [4.487, 8.104, 8.246], [9.008, 0.961, 6.156], [1.477, 10.394, 8.698], [9.703, 6.544, 5.807], [7.952, 0.339, 1.755], [2.973, 2.826, 8.34], [0.527, 9.349, 3.521], [5.143, 1.461, 3.52], [8.846, 0.056, 9.181]]}}, "structure_relaxed_by_dft": {"cubic_cell_side_angstrom": 10.454, "positions_angstrom": {"Al": [[6.255, 2.672, 6.29], [6.268, 6.707, 5.028], [4.467, 6.694, 0.978], [0.603, 3.845, 6.147], [2.502, 5.786, 9.931], [0.715, 8.032, 10.411], [1.659, 6.717, 2.516], [9.078, 7.057, 2.292], [8.658, 4.986, 0.509], [2.675, 4.26, 3.923], [3.948, 5.566, 6.226], [5.305, 4.422, 3.299], [10.098, 2.831, 9.089], [7.921, 9.033, 4.545], [1.476, 7.168, 7.426], [7.299, 7.764, 10.436], [5.884, 8.48, 2.483], [6.244, 10.291, 6.752]], "Hf": [[6.951, 5.687, 8.119], [3.654, 3.192, 1.016], [3.449, 8.734, 5.009], [8.292, 3.766, 3.755], [3.717, 10.132, 0.526], [6.687, 2.66, 9.187], [2.072, 1.257, 5.182]], "O": [[9.381, 10.016, 4.676], [4.79, 2.808, 9.735], [6.387, 3.883, 7.508], [3.801, 0.18, 4.397], [3.115, 7.131, 6.443], [1.22, 6.723, 9.231], [4.803, 9.608, 9.439], [2.543, 1.137, 7.167], [6.894, 10.421, 5.101], [6.157, 10.297, 2.52], [4.222, 1.295, 1.608], [0.875, 3.235, 7.898], [2.549, 4.078, 9.948], [7.819, 9.995, 7.5], [0.032, 1.301, 10.027], [3.631, 4.387, 7.401], [4.272, 8.517, 1.621], [2.117, 3.337, 5.27], [2.455, 8.694, 8.135], [6.19, 7.194, 1.218], [1.457, 5.285, 3.368], [7.715, 7.57, 5.47], [0.115, 7.965, 6.707], [4.09, 5.25, 4.505], [4.905, 9.188, 6.57], [1.927, 9.328, 0.24], [7.601, 1.426, 0.08], [4.738, 4.98, 1.646], [8.665, 5.772, 7.415], [2.257, 8.064, 3.491], [4.951, 2.461, 5.237], [6.015, 1.409, 7.534], [8.716, 5.234, 2.307], [9.017, 2.217, 2.575], [6.529, 7.514, 8.891], [6.698, 5.205, 4.189], [6.455, 2.996, 2.93], [8.62, 2.186, 8.259], [1.789, 3.01, 1.711], [5.281, 7.874, 4.086], [10.221, 9.081, 9.414], [3.875, 3.197, 3.125], [9.884, 7.454, 3.889], [7.785, 2.548, 5.421], [1.314, 0.808, 3.234], [4.114, 6.52, 9.598], [9.67, 4.466, 5.065], [0.984, 5.586, 6.57], [7.27, 4.565, 9.876], [1.647, 9.691, 5.312], [10.296, 0.369, 7.596], [8.704, 6.786, 0.383], [2.711, 1.204, 9.799], [2.649, 6.431, 1.113], [9.872, 10.213, 1.904], [0.138, 1.995, 5.559], [7.78, 8.434, 2.817], [0.31, 7.544, 1.634], [7.768, 9.421, 0.189], [5.549, 6.32, 6.624], [9.839, 3.821, 0.042]], "Zr": [[0.33, 1.789, 1.631], [4.478, 8.095, 8.243], [9.006, 0.989, 6.149], [1.475, 10.382, 8.691], [9.678, 6.533, 5.799], [7.956, 0.329, 1.746], [2.996, 2.819, 8.338], [0.524, 9.334, 3.537], [5.149, 1.44, 3.522], [8.833, 0.047, 9.147]]}}, "run_times": ["melt and quench on the learned potential PET-MAD-S 1.6 (with VASP's single points, to correct its pressure), 6 runs (96 to 99 atoms): 3,174 to 14,586 s each on 4 vCPUs (AMD EPYC, Intel Xeon).", "r²SCAN+rVV10 relaxation in VASP, 6 runs (96 to 99 atoms): 242 to 354 s each on 16 vCPUs (AMD EPYC).", "r²SCAN response to a field in VASP, 4 runs (96 to 99 atoms): 1,216 to 1,468 s each on 16 vCPUs (AMD EPYC).", "r²SCAN+rVV10 force constants in VASP, 4 runs (96 to 99 atoms): 488 to 657 s each on 16 vCPUs (AMD EPYC).", "r²SCAN+rVV10 elastic constants in VASP, 6 runs (96 to 99 atoms): 667 to 2,979 s each on 16 vCPUs (AMD EPYC, Intel Xeon).", "HSE06 levels in VASP, 4 runs (96 to 99 atoms): 133 to 236 s each on 16 vCPUs (AMD EPYC, Intel Xeon).", "r²SCAN optical spectrum in VASP, 4 runs (96 to 99 atoms): 586 to 1,204 s each on 16 vCPUs (AMD EPYC, Intel Xeon)."]}